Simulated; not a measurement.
{"formula": "In3ZrCl7", "space_group": "Cm", "property": "refractive index and optical absorption", "method": {"name": "r²SCAN+rVV10 by independent particles, moved to HSE06's gap, without excitons, local fields, phonons or spin–orbit coupling", "program": "dft", "known_error": "In our tests on 54 crystals with direct gaps over 1.2 eV, it missed the refractive index measured below the gap by 3% on average, while Abbe numbers were about a quarter too high, and absorption near the edge was often only half the measured."}, "notes": ["The onsets share the error of HSE06's gap. In our tests on 31 oxides and halides of Zn, Cd, Ga, In, Ge, Sn or Sb, HSE06's gap was nearly always narrower than the measured one, by 0.55 eV on average.", "The remaining notes are on the crystal's structure and ground state.", "The gap of a halide in r²SCAN+rVV10 is typically 25 to 35% too narrow, by our tests."], "values": {"refractive_index_at_long_wavelengths": 2.1, "electronic_permittivity": 4.43, "refractive_index_at_589_nm": 2.27, "refractive_index_at_589_nm_by_polarisation": {"nearly perpendicular to the bc plane": 2.13, "at 9° from c": 2.26, "along b": 2.4}, "birefringence_at_long_wavelengths": 0.178, "birefringence_at_589_nm": 0.273, "abbe_number": null, "onset_of_direct_absorption_at_1_per_μm_eV": 2.62, "onset_above_band_gap_eV": 0.09, "onset_of_direct_absorption_at_10_per_μm_eV": 3.01, "direct_absorption_at_589_nm_per_μm": 0, "efficiency_of_an_ideal_solar_cell_0.5_μm_thick_by_direct_absorption_percent": 9.7}, "structure": {"cell": {"a": 10.881, "b": 8.954, "c": 8.352, "beta": 124.18}, "sites": [["In", "2a", 0, 0, 0], ["In", "4b", -0.0003, 0.2936, 0.4436], ["Zr", "2a", 0.4941, 0, 0.9472], ["Cl", "2a", 0.0055, 0, 0.3554], ["Cl", "2a", 0.3128, 0, 0.0363], ["Cl", "2a", 0.6748, 0, 0.859], ["Cl", "4b", 0.1426, 0.3076, 0.204], ["Cl", "4b", 0.3573, 0.2025, 0.7122]], "relaxed_in": "r²SCAN+rVV10", "starting_structure": "a calculated one from the Alexandria database"}, "ground_state": {"method": "r²SCAN+rVV10", "program": "dft", "energy_above_hull_meV_per_atom": 43, "magnetic_order": "none"}, "notes_on_the_results": {"notes": ["Every transition is moved up by 0.55 eV, which makes the least direct gap 2.57 eV, as in HSE06. The band gap in HSE06 is 2.53 eV, and without phonons nothing is absorbed between the two.", "The transition across r²SCAN+rVV10's least direct gap, at Γ, is weak: its Kane energy 2|p|²/m is 0.69 eV, as a mean over polarisations. The first transition at that point whose mean Kane energy is 1 eV or more lies 1.37 eV higher.", "Some polarisation reaches 1 per μm at 2.57 eV, and at 2.95 eV all of them do, a spread of 0.38 eV. The first polarisation lies nearly perpendicular to the ab plane and the last at 22° from a, 71° apart.", "Up to 10 eV, the mean ε₂, smoothed by 0.1 eV, has peaks of 3.1 at 3.2 eV, 3.7 at 4.1 eV, 5.7 at 5.7 eV and 4.1 at 7.7 eV.", "The mean index rises by 0.2151 from 656 to 486 nm, for an Abbe number of 5.9, which doesn't count, since the crystal absorbs at or near those wavelengths.", "Sunlight (AM1.5G) offers 5.8 mA/cm² above the band gap of 2.53 eV, of which a film 500 nm thick on a mirror, with no reflection at its front, absorbs 4.7. With only the radiative loss of a perfect absorber with that gap, a film's efficiency would be 9.7%."]}, "run_times": {"this_property": ["HSE06 single point with band energies (11 atoms, 32 k-points, bands at 3 k-points): 55 s on 16 vCPUs (Intel Xeon).", "r²SCAN+rVV10 single point with independent-particle optics (11 atoms, 48 k-points, 115 bands, k·p interpolation between the k-points): 98 s on 4 vCPUs (Intel Xeon).", "r²SCAN+rVV10 single point with independent-particle optics (11 atoms, 48 k-points, 1 k-point for the optics, 27 empty bands): 83 s on 4 vCPUs (Intel Xeon).", "Together these used 27 vCPU-minutes."]}}